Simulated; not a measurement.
{"fragment": "MoO2Cl", "formula": "MoO2Cl", "covered_by": "O*, 12 in the cell, or 8.9 a nm²", "face": "Mo₃Si(110)", "about": "Part of a network of reactions for the thermal atomic layer deposition of Mo3Si on itself. The slab was cut from the crystal at rev-vdW-DF2's lattice (a = 4.891 Å), and is 6.7 Å thick, with its lowest 44% of atoms held and Si outermost. In rev-vdW-DF2 it had the lowest surface energy of 15 endings of 5 low-index faces that aren't polar, each in its smallest cell, at chemical potentials midway between those of the film's equilibria with its two neighbouring solids. In rev-vdW-DF2's tests of this slab with Cl, CO and an adatom, a finer k-mesh than the energies' moved an energy of adsorption by up to 0.008 eV (0.5%), a wider cell (where the site was the same) by 0.005 eV (0.3%), and more held layers by 0.05 eV (3.1%), where the percentages are of those energies' mean size.", "method": "Plane-wave PAW DFT in our DFT code. rev-vdW-DF2 made the structures and vibrations, from starts that learned potentials proposed, and r²SCAN+rVV10, optB88-vdW and RPBE are single points on those structures. optB88-vdW is close kin to rev-vdW-DF2, so their agreement shows little. RPBE has no dispersion, so it binds large fragments too weakly, to the slab and to each other. A star marks what is adsorbed. Energies are electronic, with no zero-point energy unless they say so. PET-MAD ran with D3 dispersion. The slab is Mo48Si24, with its lowest 32 atoms held, in a cell of 1.35 nm² by 22.5 Å, with a dipole correction. Its k-mesh is 2×2 shifted for structures and 3×3 shifted for energies, which are extrapolated from a Gaussian smearing of 0.2 eV. Each energy had a search for lower electronic states. rev-vdW-DF2's also tested for a magnet, and the other methods have spin only where it found one. In a bond or a structure the slab's atoms are marked (s) and the layer's (l), and z is from the slab's highest atom under the layer alone. Atoms count as bonded within 1.22 times the sum of their covalent radii plus 0.1 Å, and hollows of different stacking aren't told apart. Wavenumbers are with the slab held still, so by the reduced mass the stretch of a bond to one of its atoms is too low, by up to about half where that atom is much the lighter. The layer is held still too, so the stretch of a heavy atom's bond to one of its light atoms can be several times too low. The layer's copies are spectators, and whatever the equation names is added to them. Every structure has that same count, which stay whole on the slab but are arranged anew, and its energy is taken against the layer alone, as its own search arranged it, which needn't be the lowest way. What is added can squeeze the spectators into the rest of a small cell, which can cost more than on a wide face at this coverage. Only a metal atom that is added, bare or in a complex, may bond to spectators, and not if one of its ligands is their like. Any other bond to one counts as another species, and so as another step. Whether such a layer would form, or last at a process's temperature, isn't tested here.", "the_layer_alone_in_rev-vdW-DF2": {"copies_by_their_bonds": {"O to 2 Mo and 1 Si": 12}}, "known_errors": ["Against 9 binding energies of H, O and small molecules on Ru, Rh and Ir, derived from measurements, the mean absolute error was 0.33 eV (29% of the mean size) in rev-vdW-DF2, 0.49 (43%) in r²SCAN+rVV10, 0.33 (29%) in optB88-vdW and 0.29 (25%) in RPBE. In rev-vdW-DF2, all of them were too strong. RPBE's error is mostly that of NH₃ and two alkanes, which it binds too weakly or not at all. In rev-vdW-DF2, 7 differences between them of over 0.2 eV (0.61 on average) were 25% off, and 100% had the right sign. So rev-vdW-DF2 missed our pass mark (0.2 eV and 25%, with differences under 50% off and 85% right in sign). Trends between faces are barely tested. No measured case had a halogen, a precursor or a large ligand, or was on Mo or a compound.", "In all 26 whole reactions that were checked against tabulated enthalpies (of metal halides, carbonyls and RuO₄), all four methods put the way from the gaseous precursor to the film too far uphill, by a mean 1.6 to 1.9 eV a molecule (47% to 57% of the mean size). Their spread doesn't show this error, and how it's shared among the steps is unknown.", "That check is of clean faces. Among spectators only two values were checked, water's binding among O on Ru and CO's barrier to burning among O on Rh (with 0.44 of a layer, against the measured 0.5), and the mean absolute error was 0.18 eV (20% of the mean size) in rev-vdW-DF2, 0.33 (37%) in r²SCAN+rVV10, 0.18 (21%) in optB88-vdW and 0.27 (30%) in RPBE. These are too few for a pass.", "A lower arrangement may exist. A fragment that is no step's reactant has seldom had such a start.", "Of 161 random states and tops on covered faces, a search twice as long from another seed found one lower by over 0.1 eV for 29 (18%), by 1.12 eV at most, and only a higher one for 25. It found one for 1 of the 2 that had none.", "In 14 random cases with no spin in the narrower cells, VASP's r²SCAN+rVV10 gave the saddles' heights over their two ends within 0.008 eV of this program's on average (1.0% of their mean size), and 0.04 eV at worst."], "search": "The learned potential PET-MAD relaxed 64 starts, and then 32 changes to the lowest. One more had DFT's state on the clean face, held while the spectators settled. Some were set aside, as it bonded to a spectator (14 starts); it broke up (1 start). Another learned potential relaxed the lowest again. DFT relaxed 5 of the proposed structures. The given state is from one that was taken from the path of a step.", "reaction": "MoO2Cl(g) → MoO2Cl*", "its_energy_eV": {"covered": {"rev-vdW-DF2": -4.23, "r²SCAN+rVV10": -4.56, "optB88-vdW": -4.41, "RPBE": -2.51, "range": "2.05 eV, 52% of their mean size (0.33 eV without RPBE)", "signs": "agree"}, "clean": {"rev-vdW-DF2": -4.31, "r²SCAN+rVV10": -4.52, "optB88-vdW": -4.26, "RPBE": -2.93}}, "rise_from_the_clean_face_eV": {"rev-vdW-DF2": 0.08, "r²SCAN+rVV10": -0.04, "optB88-vdW": -0.15, "RPBE": 0.42, "range": "0.57 eV, 330% of their mean size (0.23 eV without RPBE)", "signs": "differ"}, "in_rev-vdW-DF2": {"bonded": "Mo to 3 Mo and 2 Si; O to 1 Mo and 1 Si; O to 1 Si", "bonded_on_the_clean_face": "Mo to 3 Mo and 2 Si; O to 1 Mo and 1 Si; O to 1 Si", "bonds_to_the_slab_Å": {"Mo1–Si(s)": [2.42, 2.63], "Mo1–Mo(s)": [2.82, 2.87, 3.11], "O3–Si(s)": [1.7], "O3–Mo(s)": [2.2], "O4–Si(s)": [1.7]}, "own_bonds_Å": {"Mo1–Cl2": 2.33, "Mo1–O3": 1.98, "Mo1–O4": 1.88}, "bader_charge_e": -1.78, "bader_charges_e": {"Mo1": 1.28, "Cl2": -0.49, "O3": -1.32, "O4": -1.24}, "work_function_eV": {"the_layer_alone": 5.59, "with_it": 5.92}, "to_the_nearest_spectators_Å": ["O3–O(l) 2.56", "O4–O(l) 2.69", "Mo1–O(l) 3.85"], "structure_Å": "Mo1 0.00 0.00 1.05; Cl2 -0.42 1.50 2.79; O3 -1.93 -0.43 1.04; O4 1.33 -1.19 1.64; Mo(s) -1.01 1.13 -1.66; Mo(s) 0.98 -0.29 -1.63; Mo(s) -1.41 -1.74 -0.65; Si(s) 0.94 1.92 -0.07; Si(s) 1.33 -2.11 0.22; Si(s) -3.02 0.45 0.06; O(l) -4.45 -0.05 0.79; O(l) 1.05 -3.69 0.70; O(l) -1.72 -3.43 0.77"}, "doubts": ["Some of these results are doubtful; see the notes after them."], "notes_on_the_results": {"doubts": ["MoO2Cl*, with the layer, moves an atom of the slab by about 1.14 Å, so it doesn't simply lie on the face as that was cut."]}, "run_times": ["a search for a fragment's layers with the learned potential PET-MAD (104 atoms): 3,660 s on 16 vCPUs (AMD EPYC).", "anneals by molecular dynamics, and relaxations with a learned potential, and not DFT (84 atoms): 90 s on one shared H100.", "relaxations with a learned potential, and not DFT, 2 runs (84 to 88 atoms): 1 s each on one shared H100.", "rev-vdW-DF2 relaxation of a slab in our DFT code, 10 runs (84 to 88 atoms): 78 to 166 s each on 16 vCPUs (AMD EPYC, Intel Xeon).", "rev-vdW-DF2 single point on a slab in our DFT code, with a search for lower electronic states, 3 runs (84 to 88 atoms): 54 to 610 s each on 16 vCPUs (AMD EPYC, Intel Xeon).", "a search for a fragment's poses with the learned potential PET-MAD (76 atoms): 506 s on 16 vCPUs (AMD EPYC).", "a search for a fragment's poses among spectators with the learned potential PET-MAD (88 atoms): 302 s on 16 vCPUs (AMD EPYC).", "a search for spectators' places around a held fragment with the learned potential PET-MAD (88 atoms): 79 s on 16 vCPUs (AMD EPYC).", "r²SCAN+rVV10 single point on a slab in our DFT code, with a search for lower electronic states, 2 runs (84 to 88 atoms): 221 to 275 s each on 16 vCPUs (AMD EPYC).", "optB88-vdW single point on a slab in our DFT code, with a search for lower electronic states, 2 runs (84 to 88 atoms): 55 to 134 s each on 16 vCPUs (AMD EPYC, Intel Xeon).", "RPBE single point on a slab in our DFT code, with a search for lower electronic states, 2 runs (84 to 88 atoms): 38 to 78 s each on 16 vCPUs (AMD EPYC, Intel Xeon).", "rev-vdW-DF2 force constants of an adsorbate by finite differences in our DFT code (88 atoms): 404 s on 16 vCPUs (AMD EPYC)."]}